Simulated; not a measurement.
{"formula": "V3Co3Pt2", "space_group": "Pmmm", "property": "magnetic ordering temperature, exchange couplings and magnons", "method": {"name": "r²SCAN linear response, with a classical Monte Carlo", "program": "The DFT code and UppASD 6.0.2"}, "notes": ["The spins are turned slightly, with all the electrons free to relax, and the energy is mapped on E = −Σ J e·e over pairs of unit vectors, so a positive J favours parallel spins.", "The model leaves out anisotropy, which can hold a collinear order against a small gain.", "The Curie–Weiss temperature is much rougher than an ordering temperature, and can have the wrong sign where couplings compete.", "A coupling's neighbours are the number of such pairs that an atom of its first site has, on average.", "An element's sites are numbered as they come in the structure.", "The values leave out spin–orbit coupling.", "The remaining notes are on the crystal's structure and ground state.", "r²SCAN puts the magnetic metals Cr, Fe and Co too low in energy beside many of their compounds, so one that has been made can seem unstable, most of all where that element is among its competing phases.", "r²SCAN can give a metal moments that are too large, or that the real one lacks, and can choose the wrong order."], "caution": "Some of these results are doubtful; see the notes after them.", "values": {"curie_temperature_K": null, "mean_field_temperature_K": null, "curie_weiss_temperature_K": -716, "model_keeps_the_order": false, "magnon_bandwidth_meV": null, "mean_spins_with_what_they_induce_μB": {"V1": 0.88, "V2": 1.31, "Co1": 1.43, "Co2": 1.34, "Co3": 1.35}, "chief_couplings": [{"pair": "V2–Co3", "distance_Å": 2.58, "neighbours": 2, "spins": "opposed", "J_meV": -12.1}, {"pair": "V2–Co1", "distance_Å": 2.59, "neighbours": 2, "spins": "opposed", "J_meV": -30.8}, {"pair": "V2–Co1", "distance_Å": 4.52, "neighbours": 4, "spins": "opposed", "J_meV": -7.0}, {"pair": "V1–Co2", "distance_Å": 2.63, "neighbours": 4, "spins": "parallel", "J_meV": -0.6}, {"pair": "Co1–Co3", "distance_Å": 2.63, "neighbours": 4, "spins": "parallel", "J_meV": 30.7}, {"pair": "V2–Co2", "distance_Å": 2.66, "neighbours": 2, "spins": "opposed", "J_meV": -3.7}, {"pair": "V2–Co2", "distance_Å": 4.59, "neighbours": 4, "spins": "opposed", "J_meV": -6.9}, {"pair": "V1–V2", "distance_Å": 2.67, "neighbours": 4, "spins": "opposed", "J_meV": -12.4}, {"pair": "Co2–Co2", "distance_Å": 3.7, "neighbours": 2, "spins": "parallel", "J_meV": -35.5}]}, "structure": {"cell": {"a": 3.735, "b": 3.696, "c": 7.427}, "sites": [["V", "1a", 0, 0, 0], ["V", "2s", 0.5, 0, 0.2575], ["Co", "1c", 0, 0, 0.5], ["Co", "1f", 0.5, 0.5, 0], ["Co", "1h", 0.5, 0.5, 0.5], ["Pt", "2r", 0, 0.5, 0.2555]], "relaxed_in": "r²SCAN", "starting_structure": "a calculated one from the Alexandria database"}, "ground_state": {"method": "r²SCAN", "program": "dft", "energy_above_hull_meV_per_atom": 88, "magnetic_order": "ferrimagnetic"}, "notes_on_the_results": {"notes": ["In this calculation it is a metal.", "All of one atom's couplings add up to: V1 +73.8, V2 +178, Co1 +262, Co2 +21.2, Co3 +170 meV. In such a sum each counts as positive where it favours this order. The model fades them out between 12 and 24 Å, and each sum is of the faded ones, though the chief couplings are given whole. In the model, parallel spins lie 166 meV per spin above this order, with the structure held.", "Cooled in UppASD, the model ends in a spiral or canted state, 8.8 meV per spin below this order. That gain is 10.7% of the cooled state's energy. In that state the Co2–Co2 pairs at 3.70 Å that are parallel in this order have a mean cosine of −0.82, and the Co2–Co3 pairs at 5.27 Å that are parallel in this order have a mean cosine of +0.30.", "In a classical Monte Carlo (UppASD) the cooled state orders at 474 K, against 698 K in mean field. Since that state isn't the collinear order that was calculated, neither of its temperatures is given as a value. Couplings from small turns may not hold so far from the calculated order, so they suggest only that turning some spins would lower it. In a ferrimagnet the Curie–Weiss temperature describes only the susceptibility far above the transition, and says little about the transition itself.", "The response is on a k-mesh of 1,000 points, with a smearing of 0.1 eV.", "A metal's distant couplings converge slowly. In our test on 142 metals of up to 16 atoms, by the force theorem, a k-mesh 1.5 times as fine, with the couplings faded out by 36 Å, changed the mean-field temperature by a median 1%. It changed those stiffnesses and magnon speeds that we would give as values by a median 3%, and one in ten by over 14%, and it reversed the order's stability against small turns in 9 of the metals."]}, "run_times": {"this_property": ["r²SCAN single point (8 atoms, 144 k-points, spin-polarised, light settings): 6 s on 4 vCPUs (AMD EPYC).", "r²SCAN single point with exchange couplings (8 atoms, 1,000 k-points, spin-polarised): 7.5 min on 16 vCPUs (Intel Xeon).", "UppASD, classical Heisenberg Monte Carlo temperature scan with the model's ground state (6 spins and 10,184 couplings per cell, supercells of some thousands of spins): 22 min on 4 vCPUs (Intel Xeon).", "Together these used 3.5 vCPU-hours."]}}